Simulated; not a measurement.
{"formula": "CuInTe2", "space_group": "I-42d", "property": "the elastic constants, and the bulk, shear and Young's moduli", "method": {"name": "small strains, starting from the crystal as relaxed in AM05", "program": "VASP 6.6.1", "run_in": "AM05", "as_run": ["VASP strained the relaxed crystal, in AM05."], "in_general": "The cell is strained slightly along each independent direction, its atoms are relaxed, and the elastic constants are read from the stresses, in the ground state's own method and magnetic order. The moduli are Hill's means for a dense polycrystal at 0 K. They say how a perfect crystal gives at first, and nothing of when it yields or breaks. Our DFT code, VASP or ABINIT gives the forces and stresses, and our own scripts fit the constants to them. Outside our DFT code they also relax the atoms, and they correct VASP's stress for its cutoff."}, "notes": ["VASP strained the relaxed crystal, in AM05."], "structure": {"cell": {"a": 6.199, "c": 12.432}, "sites": [["Cu", "4a", 0, 0, 0], ["In", "4b", 0, 0, 0.5], ["Te", "8d", 0.2137, 0.25, 0.125]], "relaxed_in": "AM05", "starting_structure": "a measured one from the Crystallography Open Database"}, "values": {"bulk_modulus_in_GPa": 48, "shear_modulus_in_GPa": 21, "Young's_modulus_in_GPa": 56}, "notes_on_the_results": {"notes": ["Elastic constants in GPa (atoms relaxed under strains of about 2%, x along a and y in the plane of a and b): C₁₁ = 65.8, C₁₂ = 39.4, C₁₃ = 38.7, C₃₃ = 65.5, C₄₄ = 28.9, C₆₆ = 29.5.", "A polycrystal, by Hill's mean: bulk modulus 47.9 GPa, shear modulus 21.3 GPa, Young's modulus 55.7 GPa, Poisson's ratio 0.31."]}, "run_times": {"this_calculation": ["The learned potential PET-OMat, finite-difference Hessian to precondition DFT's relaxation, 4 runs (8 atoms): 9 to 11 s each on 4 vCPUs (Intel Xeon), summing to 41 s.", "VASP, AM05 relaxation in a fixed cell for the elastic constants, 4 runs (8 atoms, 11×11×11 k-mesh): from 12 min (3 steps) to 29 min (4 steps) on 16 vCPUs, summing to 79 min.", "Together these used 21 vCPU-hours."]}}